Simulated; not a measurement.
{"step": "Rh(acac)(CO)2* → Rh(acac)(CO)* + CO*", "covered_by": "CH3*, 10 in the cell, or 5.6 a nm²", "abbreviations": {"acac": "acetylacetonate, C5H7O2"}, "face": "Rh(211)", "about": "Part of a network of reactions for the thermal atomic layer deposition of Rh on itself. The slab was cut from the crystal at rev-vdW-DF2's lattice (a = 3.811 Å), and is 8.4 Å thick, with its lowest 50% of atoms held. It has (111) terraces three atoms wide, between (100) steps. In rev-vdW-DF2's tests of this slab with Cl, CO and an adatom, a finer k-mesh than the energies' moved an energy of adsorption by up to 0.02 eV (1.3%), a wider cell (where the site was the same) by 0.006 eV (0.4%), and more held layers by 0.03 eV (1.7%), where the percentages are of those energies' mean size. The clean slab has no moment in rev-vdW-DF2, but r²SCAN+rVV10 has a magnetic state that is 2 meV an atom lower, which isn't used.", "method": "Plane-wave PAW DFT in our DFT code. rev-vdW-DF2 made the structures and vibrations, from starts that learned potentials proposed, and r²SCAN+rVV10, optB88-vdW and RPBE are single points on those structures. optB88-vdW is close kin to rev-vdW-DF2, so their agreement shows little. RPBE has no dispersion, so it binds large fragments too weakly, to the slab and to each other. A star marks what is adsorbed. Energies are electronic, with no zero-point energy unless they say so. PET-MAD ran with D3 dispersion. The slab is Rh120, with its lowest 60 atoms held, in a cell of 1.78 nm² by 27.5 Å, with a dipole correction. Its k-mesh is 2×2 shifted for structures and 2×2 shifted for energies, which are extrapolated from a Gaussian smearing of 0.2 eV. Each energy had a search for lower electronic states. rev-vdW-DF2's also tested for a magnet, and the other methods have spin only where it found one. In a bond or a structure the slab's atoms are marked (s) and the layer's (l), and z is from the slab's highest atom under the layer alone. Atoms count as bonded within 1.22 times the sum of their covalent radii plus 0.1 Å, and hollows of different stacking aren't told apart. Wavenumbers are with the slab held still, so by the reduced mass the stretch of a bond to one of its atoms is too low, by up to about half where that atom is much the lighter. The layer is held still too, so the stretch of a heavy atom's bond to one of its light atoms can be several times too low. The layer's copies are spectators, and whatever the equation names is added to them. Every structure has that same count, which stay whole on the slab but are arranged anew, and its energy is taken against the layer alone, as its own search arranged it, which needn't be the lowest way. What is added can squeeze the spectators into the rest of a small cell, which can cost more than on a wide face at this coverage. Only a metal atom that is added, bare or in a complex, may bond to spectators, and not if one of its ligands is their like. Any other bond to one counts as another species, and so as another step. Whether such a layer would form, or last at a process's temperature, isn't tested here. Each reactant and product is at its lowest found, in a cell of its own with the whole layer. But Rh(acac)(CO)2* was sought by landing the free molecule, so a lower form may lie behind a barrier. A path may pass through such a form, and the values still count from the given one.", "the_layer_alone_in_rev-vdW-DF2": {"copies_by_their_bonds": {"C to 1 Rh": 6, "C to 2 Rh; H to 1 Rh": 4}}, "search": "The learned potential PET-MAD began 18 scans and 40 guesses with the bonds half made, tried tops in 64 further arrangements of the spectators, and refined the lowest. DFT tried 3 of its lowest paths, and a lower one may exist. Moves between sites, of the spectators too, are taken to be faster than the step.", "known_errors": ["Against 15 barriers of small molecules on Ru, Rh, Ir and NiAl, derived from measurements (three are those of functionals that match molecular beams, one of them RPBE), the mean absolute error was 0.41 eV (46% of the mean size) in rev-vdW-DF2, 0.50 (55%) in r²SCAN+rVV10, 0.35 (39%) in optB88-vdW and 0.16 (18%) in RPBE. On average rev-vdW-DF2 put the 7 from the gas 0.56 eV (77%) too low, the 5 splittings on the surface 0.29 eV (31%) too low and the 3 recombinations 0.28 eV (22%) too high. In rev-vdW-DF2, 29 differences between them of over 0.2 eV (0.87 on average) were 58% off, and 86% had the right sign. So rev-vdW-DF2 missed our pass mark (0.2 eV and 25%, with differences under 50% off and 85% right in sign). RPBE met it. Trends between faces are barely tested. No measured case had a halogen, a precursor or a large ligand, or was on Mo or a silicide.", "In all 26 whole reactions that were checked against tabulated enthalpies (of metal halides, carbonyls and RuO₄), all four methods put the way from the gaseous precursor to the film too far uphill, by a mean 1.6 to 1.9 eV a molecule (47% to 57% of the mean size). Their spread doesn't show this error, and how it's shared among the steps is unknown.", "That check is of clean faces. Among spectators only two values were checked, water's binding among O on Ru and CO's barrier to burning among O on Rh (with 0.44 of a layer, against the measured 0.5), and the mean absolute error was 0.18 eV (20% of the mean size) in rev-vdW-DF2, 0.33 (37%) in r²SCAN+rVV10, 0.18 (21%) in optB88-vdW and 0.27 (30%) in RPBE. These are too few for a pass.", "A lower arrangement may exist. A fragment that is no step's reactant has seldom had such a start.", "Of 161 random states and tops on covered faces, a search twice as long from another seed found one lower by over 0.1 eV for 29 (18%), by 1.12 eV at most, and only a higher one for 25. It found one for 1 of the 2 that had none.", "In 14 random cases with no spin in the narrower cells, VASP's r²SCAN+rVV10 gave the saddles' heights over their two ends within 0.008 eV of this program's on average (1.0% of their mean size), and 0.04 eV at worst."], "outcome": "The top is a saddle that was converged on DFT's forces, with a negative curvature along its mode. DFT relaxations from its two sides gave the structures before and after it. Those could stop at 0.05 eV/Å, so either may be a shelf and no true minimum.", "top_above_the_reactants_eV": {"covered": {"rev-vdW-DF2": 0.16, "r²SCAN+rVV10": 0.21, "optB88-vdW": 0.08, "RPBE": 0.04, "range": "0.17 eV, 139% of their mean size (0.13 eV without RPBE)"}, "clean": {"rev-vdW-DF2": 0.12, "r²SCAN+rVV10": 0.13, "optB88-vdW": 0.11, "RPBE": 0.07}}, "top_above_the_free_molecule_eV": {"covered": {"rev-vdW-DF2": -2.19, "r²SCAN+rVV10": -2.76, "optB88-vdW": -2.25, "RPBE": 1.24, "range": "4.00 eV, 190% of their mean size (0.57 eV without RPBE)", "signs": "differ, but only by RPBE's"}, "clean": {"rev-vdW-DF2": -4.0, "r²SCAN+rVV10": -4.64, "optB88-vdW": -3.97, "RPBE": -1.61}}, "rise_of_the_top_from_the_clean_face_eV": {"rev-vdW-DF2": 1.82, "r²SCAN+rVV10": 1.88, "optB88-vdW": 1.72, "RPBE": 2.85, "range": "1.13 eV, 55% of their mean size (0.16 eV without RPBE)", "signs": "agree"}, "entrance": "PET-MAD pressed the molecule through the layer onto the slab and lifted it off in several ways, and DFT relaxed only the highest point of the lowest one or two, with the height of its centre held and springs that keep its bonds from stretching far, which can raise it. A point whose layer then moved by over 0.8 Å is passed over, so the easiest way in may be lower. It lay 4.1 Å from the slab, and at -0.50 eV against the free molecule in rev-vdW-DF2. So no clear barrier over the gas was seen, but the potential may hide one further in. The layer moved by up to 0.5 Å in that relaxation, so a point further in may lie higher.", "rates": {"about": "By transition-state theory, at kT/h over the highest in free energy of the top and the two sides, with no tunnelling, diffusion or count of equivalent paths. Where two fragments meet, a constant is per site, and is to be multiplied by both coverages. The adsorbate's atoms vibrate harmonically on a rigid slab, with imaginary modes and those under 50 cm⁻¹ raised to that, which understates the entropy of what is loosely bound. They leave out the layer's own vibrations and the entropy of its arrangements. The products apart have no energy here, so no rise to them is counted.", "°C": [200, 300, 400], "forward": {"rev-vdW-DF2_zero_point_change_to_the_top_eV": -0.03, "rev-vdW-DF2_prefactor_over_the_top_at_300_°C_per_s": "1.5e+13", "log10_rate_constant_per_s": {"rev-vdW-DF2": [11.7, 12.0, 12.2], "r²SCAN+rVV10": [11.2, 11.6, 11.8], "optB88-vdW": [12.6, 12.7, 12.8], "RPBE": [13.0, 13.1, 13.1], "range": [1.8, 1.5, 1.3], "range_without_RPBE": [1.4, 1.1, 1.0]}}, "from_the_gas": {"about": "Of an ideal gas that is trapped at every collision, and then either leaves or takes this step, on 15 sites a nm². It assumes a free way to where the path begins, which may be a ready hole in the layer, so the real chance may be orders of magnitude lower.", "collisions_per_site_and_s_at_10_Pa": [5000.0, 4600.0, 4200.0], "log10_chance_per_collision_if_the_way_in_is_free": {"rev-vdW-DF2": [0.0, 0.0, 0.0], "r²SCAN+rVV10": [0.0, 0.0, 0.0], "optB88-vdW": [0.0, 0.0, 0.0], "RPBE": [-19.3, -16.9, -15.2], "range": [19.3, 16.9, 15.2], "range_without_RPBE": [0.0, 0.0, 0.0]}}}, "in_rev-vdW-DF2": {"apart": {"Rh(acac)(CO)2*": "Rh to 5 Rh; C to 1 Rh (×4); O to 1 Rh"}, "along_the_path": {"before": {"eV_against_the_top_on_the_structures_mesh": -0.2, "parting_Rh1–C18_Å": 1.99, "bonded": "Rh to 5 Rh; C to 1 Rh (×4); O to 1 Rh"}, "top": {"eV_against_the_top_on_the_structures_mesh": 0.0, "parting_Rh1–C18_Å": 2.49, "bonded": "Rh to 5 Rh; C to 1 Rh (×4); O to 1 Rh"}, "after": {"eV_against_the_top_on_the_structures_mesh": -0.34, "parting_Rh1–C18_Å": 3.28, "bonded": "Rh to 5 Rh; C to 1 Rh (×3); O to 1 Rh; C to 2 Rh"}}, "at_the_top": {"bonds_to_the_slab_Å": {"Rh1–Rh(s)": [2.67, 2.68, 2.69, 2.72, 2.76], "C8–Rh(s)": [2.2], "C10–Rh(s)": [2.42], "O15–Rh(s)": [2.02], "C16–Rh(s)": [2.0], "C18–Rh(s)": [1.86]}, "own_bonds_Å": {"C2–C6": 1.51, "Rh1–O7": 2.19, "C6–O7": 1.25, "C6–C8": 1.46, "C8–C10": 1.45, "C10–C11": 1.51, "C10–O15": 1.31, "Rh1–C16": 1.98, "C16–O17": 1.18, "Rh1–C18": 2.49, "C18–O19": 1.17}, "bader_charge_e": -0.73, "bader_charges_e": {"Rh1": 0.34, "C2": -0.0, "C6": 0.87, "O7": -1.13, "C8": -0.12, "C10": 0.65, "C11": 0.02, "O15": -1.04, "C16": 0.81, "O17": -1.08, "C18": 0.86, "O19": -1.12}, "work_function_eV": {"the_layer_alone": 4.57, "with_it": 4.71}, "wavenumbers_cm-1": "182i 60 66 79 85 92 108 113 117 126 132 152 164 192 210 218 225 251 318 333 353 378 378 403 415 421 477 530 580 616 820 882 903 968 987 992 1000 1156 1180 1291 1335 1342 1381 1409 1411 1423 1424 1527 1784 1869 2930 2937 2988 3004 3035 3061 3065", "to_the_nearest_spectators_Å": ["H14–H(l) 2.17", "H13–H(l) 2.43", "O15–H(l) 2.44"], "structure_Å": "Rh1 0.00 0.00 0.86; C2 2.48 -1.68 3.70; H3 3.25 -2.46 3.70; H4 1.48 -2.11 3.60; H5 2.53 -1.16 4.67; C6 2.72 -0.64 2.63; O7 1.74 0.01 2.18; C8 4.11 -0.39 2.24; H9 4.80 -1.11 2.70; C10 4.68 0.93 2.11; C11 6.10 1.16 2.54; H12 6.08 1.79 3.45; H13 6.66 1.71 1.77; H14 6.62 0.22 2.76; O15 3.94 2.01 1.99; C16 -1.52 0.84 1.81; O17 -1.76 1.05 2.95; C18 -1.10 -2.06 1.72; O19 -0.76 -2.40 2.78; Rh(s) -0.30 1.43 -1.43; Rh(s) 0.23 -1.23 -1.50; Rh(s) 2.10 0.54 -0.74; Rh(s) -2.46 0.96 0.06; Rh(s) -1.87 -1.75 0.05; Rh(s) 4.50 -0.37 0.08; Rh(s) 3.98 2.29 -0.02; H(l) 7.66 -1.20 1.50; H(l) 7.95 3.76 1.93; H(l) 4.21 4.41 2.34"}}, "notes": ["In RPBE the reactant lies above the free molecule at this structure, so barriers and rates from that state mean little there."], "doubts": ["Some of these results are doubtful; see the notes after them."], "notes_on_the_results": {"doubts": ["In rev-vdW-DF2 1 of 4 starts of Rh(acac)(CO)2* on the clean face didn't stay as they were. The lowest of those became Rh(CO)2* + acac*, 0.12 eV above the given state, which may be short-lived."]}, "run_times": ["a search for a fragment's layers with the learned potential PET-MAD (240 atoms): 11,881 s on 16 vCPUs (Intel Xeon).", "anneals by molecular dynamics, and relaxations with a learned potential, and not DFT (160 atoms): 40 s on one shared H100.", "relaxations with a learned potential, and not DFT (160 atoms): 2 s on one shared H100.", "rev-vdW-DF2 relaxation of a slab in our DFT code, 4 runs (160 atoms): 486 to 2,025 s each on 16 vCPUs (AMD EPYC, Intel Xeon).", "rev-vdW-DF2 single point on a slab in our DFT code, with a search for lower electronic states, 4 runs (160 to 179 atoms): 374 to 1,168 s each on 16 vCPUs (AMD EPYC, Intel Xeon).", "a search for a fragment's poses with the learned potential PET-MAD (139 atoms): 3,002 s on 16 vCPUs (Intel Xeon).", "a search for a step's saddles with the learned potential PET-MAD, 2 runs (139 to 179 atoms): 1,071 to 2,371 s each on 16 vCPUs (AMD EPYC).", "a search for a fragment's poses among spectators with the learned potential PET-MAD (179 atoms): 2,670 s on 16 vCPUs (AMD EPYC).", "rev-vdW-DF2 search for a saddle and its ends in our DFT code, with the learned potential PET-MAD choosing the steps (179 atoms): 6,387 s on 16 vCPUs (Intel Xeon).", "r²SCAN+rVV10 single point on a slab in our DFT code, with a search for lower electronic states, 2 runs (160 to 179 atoms): 283 to 914 s each on 16 vCPUs (AMD EPYC, Intel Xeon).", "optB88-vdW single point on a slab in our DFT code, with a search for lower electronic states, 2 runs (160 to 179 atoms): 97 to 315 s each on 16 vCPUs (AMD EPYC, Intel Xeon).", "RPBE single point on a slab in our DFT code, with a search for lower electronic states, 2 runs (160 to 179 atoms): 75 to 133 s each on 16 vCPUs (AMD EPYC).", "rev-vdW-DF2 force constants of an adsorbate by finite differences in our DFT code, 4 runs (179 atoms): 1,262 to 3,689 s each on 16 vCPUs (AMD EPYC, Intel Xeon)."]}